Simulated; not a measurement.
{"material": "amorphous Ti₀.₆Sc₀.₄O₁.₈ on monolayer WS₂", "family": "amorphous insulators on monolayer channels", "design": {"channel": "WS2", "host": "Ti", "guest": "Sc", "share": 0.4, "nitrogen": 0}, "what": "one periodic stack of amorphous Ti₀.₆Sc₀.₄O₁.₈ and monolayer WS₂, with two interfaces", "formula": "Sc16Ti24W12H8O76S24", "method": "A stack is periodic, with one perfect trigonal prismatic sheet of 12 formula units between the two faces of a film of the insulator. The film was melted and quenched alone by the learned potential PET-MAD, with every mass set to 25 u, and four hydrogens on each face, which extra anions balance (two H₂O in an oxide). Restraints kept it within 21 Å, the anions apart, and each hydrogen on an anion near its face. That potential, with D3's dispersion, laid the sheet on the film and set the stack's height. Then r²SCAN+rVV10 relaxed its atoms for up to about eight steps at Γ, and r²SCAN at one other k-point lined up the sheet and the film's middle by the potentials at their atoms. The insulator's edges are medians over 6 cells of the glass alone, which PET-MAD quenched and r²SCAN relaxed. They are from PBE0 with 1/ε∞ of exact exchange, in one snapshot of PET-MAD's zero-point and 300 K vibrations. The sheet is cut from the 2H crystal, as r²SCAN+rVV10 relaxes that. Its edges are the free sheet's in HSE06, each moved as spin–orbit coupling moves r²SCAN's. The code is our DFT code, but for the crystal, the spin–orbit shifts and the glass's ε∞, which are VASP's.", "check_against_measurements": {"summary": "This method failed its check, against 20 barriers for holes by photoemission on MoS₂ and WS₂ of one or more layers. A change of insulator was 1.31 eV off (root mean square), where 0.5 was allowed and predicting no change gives 1.28. The values were 1.0 eV off, and the worst, one each of TiO₂ and ZnO, 2.5 eV. Three changes of channel on silica were 0.95 eV off, against 0.57. Six conduction edges by internal photoemission were from 0.4 eV too low to 1.4 eV too high. These figures are from before hydrogen was tethered to the anions in the melt. The channel's gap, which the barrier for electrons subtracts, is unchecked, as are the density, the permittivity and the bonds.", "properties": {}}, "caveats": ["The barriers rest on the dipoles of the film's faces, which the potential and the assumed amount of hydrogen set, and the standard errors leave that out. The potential feels no long-range field, and nothing keeps a film unpolarised. So a stack's barriers are for the film's middle, between faces whose own can differ by 2 eV. An insulator that is grown on a sheet may meet it quite differently, and its screening of the sheet's gap isn't included.", "A stack has a gap if r²SCAN gives it over 0.3 eV at its one k-point. The others are averaged in, and the mean is unsound if they are the majority.", "By our own rule, a cell is partly crystallised if its cations' strongest Bragg peak is over half a perfect crystal's. Glassy ones have 0.15 to 0.4 of it, and some lie between.", "The hybrid's gaps of these glasses can miss those of real films by about 2 eV either way. Silica's is 9.9 eV against a measured 8.9 (Afanas'ev and Stesmans, 2000).", "The quick quench leaves defects in some films, such as molecules of water, or silicon with under four anions."], "this_stack": {"electron_barrier_ev": 0.219, "hole_barrier_ev": 2.639, "r2scan_gap_at_one_k_point_ev": 1.733}, "mean_of_all_stacks": {"electron_barrier_ev": 0.622, "hole_barrier_ev": 2.236, "percent_with_a_gap": 100.0}, "partly_crystallised": false, "strongest_bragg_peak_of_the_cations": 0.367, "closest_pair_across_without_hydrogen": {"atoms": "S–O", "angstrom": 3.05}, "hydrogens_on_no_anion": 0, "oxygens_with_two_or_more_hydrogens": 1, "quench_ps": 13.8, "structure_from_learned_potential": {"lattice_angstrom": [[10.97, 0.0, 0.0], [-5.485, 9.5, 0.0], [0.0, 0.0, 24.841]], "sites_fractional": [["W", 0.1639, 0.6685, 0.0655], ["S", 0.8313, 0.3356, 0.0035], ["S", 0.8324, 0.3368, 0.1295], ["W", 0.331, 0.0027, 0.0658], ["S", 0.9967, 0.6685, 0.0034], ["S", 0.9989, 0.6698, 0.1288], ["W", 0.1642, 0.169, 0.0664], ["S", 0.8312, 0.8363, 0.0033], ["S", 0.8314, 0.8357, 0.129], ["W", 0.3312, 0.5022, 0.066], ["S", 0.9972, 0.1688, 0.0034], ["S", 0.9979, 0.1698, 0.1293], ["W", 0.4976, 0.8347, 0.0661], ["S", 0.1643, 0.5018, 0.003], ["S", 0.1648, 0.5035, 0.1286], ["W", 0.4976, 0.3355, 0.0662], ["S", 0.164, 0.0028, 0.0035], ["S", 0.1644, 0.002, 0.1289], ["W", 0.6643, 0.6688, 0.066], ["S", 0.3308, 0.3353, 0.0033], ["S", 0.3308, 0.3361, 0.129], ["W", 0.8318, 0.0025, 0.0666], ["S", 0.4978, 0.6689, 0.0029], ["S", 0.4973, 0.6685, 0.1289], ["W", 0.6645, 0.1705, 0.0669], ["S", 0.3316, 0.8358, 0.003], ["S", 0.3308, 0.8348, 0.1277], ["W", 0.8308, 0.502, 0.0664], ["S", 0.4982, 0.1689, 0.0033], ["S", 0.4962, 0.1685, 0.1292], ["W", 0.9977, 0.8356, 0.066], ["S", 0.6646, 0.5022, 0.0032], ["S", 0.6641, 0.5024, 0.1291], ["W", 0.9978, 0.3358, 0.0663], ["S", 0.6645, 0.0035, 0.0051], ["S", 0.6644, 0.0025, 0.1292], ["O", 0.4482, 0.6964, 0.7443], ["O", 0.7446, 0.4332, 0.4212], ["O", 0.2555, 0.7334, 0.5306], ["O", 0.3458, 0.6374, 0.6158], ["O", 0.3673, 0.9581, 0.3513], ["Sc", 0.5588, 0.4719, 0.4443], ["Ti", 0.7604, 0.7997, 0.4422], ["O", 0.2877, 0.3549, 0.6144], ["O", 0.268, 0.119, 0.5395], ["O", 0.2618, 0.4822, 0.3772], ["O", 0.5991, 0.1312, 0.3952], ["O", 0.5236, 0.3148, 0.5774], ["O", 0.0431, 0.5273, 0.6149], ["Sc", 0.516, 0.6771, 0.6681], ["O", 0.1072, 0.3695, 0.554], ["Ti", 0.1833, 0.4678, 0.6179], ["O", 0.9193, 0.1447, 0.7225], ["Sc", 0.2509, 0.3085, 0.5322], ["Ti", 0.4672, 0.1692, 0.527], ["Sc", 0.808, 0.0835, 0.8192], ["O", 0.6905, 0.6367, 0.7733], ["O", 0.3453, 0.7519, 0.4246], ["O", 0.7769, 0.1637, 0.6057], ["O", 0.1237, 0.3913, 0.2504], ["O", 0.7294, 0.9559, 0.4265], ["Ti", 0.6835, 0.517, 0.58], ["O", 0.0318, 0.2073, 0.8102], ["O", 0.8587, 0.2527, 0.4537], ["Ti", 0.0611, 0.6767, 0.558], ["O", 0.5116, 0.8808, 0.6557], ["O", 0.8908, 0.6489, 0.5911], ["Sc", 0.3905, 0.1149, 0.4014], ["O", 0.5414, 0.8378, 0.3243], ["Sc", 0.4277, 0.8716, 0.7634], ["O", 0.1514, 0.8424, 0.9028], ["O", 0.8585, 0.93, 0.7959], ["Sc", 0.0639, 0.814, 0.7434], ["O", 0.4165, 0.0015, 0.4758], ["Sc", 0.8655, 0.8061, 0.6409], ["O", 0.0131, 0.5315, 0.8809], ["O", 0.7956, 0.8334, 0.5155], ["Sc", 0.3199, 0.0875, 0.7486], ["O", 0.9547, 0.9557, 0.4279], ["O", 0.0375, 0.2136, 0.3811], ["O", 0.5036, 0.2608, 0.4608], ["O", 0.1951, 0.8175, 0.6142], ["O", 0.4951, 0.2789, 0.7313], ["O", 0.6649, 0.5401, 0.5111], ["O", 0.0822, 0.8119, 0.5098], ["Ti", 0.2004, 0.6065, 0.3801], ["O", 0.0152, 0.4852, 0.3988], ["O", 0.9304, 0.445, 0.7258], ["Ti", 0.6803, 0.7965, 0.7753], ["O", 0.7162, 0.0074, 0.8857], ["Ti", 0.3404, 0.3059, 0.6769], ["O", 0.6035, 0.66, 0.4164], ["Ti", 0.6923, 0.2557, 0.4464], ["O", 0.0041, 0.9403, 0.6999], ["Sc", 0.6234, 0.2016, 0.6224], ["O", 0.894, 0.1025, 0.5191], ["O", 0.1378, 0.9974, 0.7904], ["O", 0.6464, 0.9654, 0.7662], ["Ti", 0.0282, 0.3456, 0.745], ["Ti", 0.5509, 0.4555, 0.7707], ["Ti", 0.0303, 0.0621, 0.7533], ["O", 0.1118, 0.7323, 0.4132], ["O", 0.3104, 0.7477, 0.8282], ["O", 0.8718, 0.7047, 0.4188], ["Ti", 0.745, 0.9505, 0.5518], ["Sc", 0.8918, 0.2832, 0.5394], ["Ti", 0.2304, 0.3169, 0.4082], ["O", 0.5601, 0.7372, 0.8408], ["O", 0.2672, 0.8871, 0.7299], ["O", 0.6486, 0.636, 0.6169], ["Sc", 0.3552, 0.5847, 0.8093], ["O", 0.2872, 0.9227, 0.2365], ["Ti", 0.2347, 0.8535, 0.3036], ["Ti", 0.2607, 0.833, 0.4696], ["O", 0.914, 0.6762, 0.6929], ["Ti", 0.9329, 0.5626, 0.4375], ["Ti", 0.044, 0.86, 0.3952], ["O", 0.2004, 0.6733, 0.3128], ["O", 0.1409, 0.4055, 0.6861], ["O", 0.2144, 0.2194, 0.7302], ["O", 0.6474, 0.1595, 0.6987], ["O", 0.3127, 0.1194, 0.6609], ["O", 0.118, 0.1922, 0.4716], ["O", 0.6692, 0.2251, 0.5236], ["O", 0.0165, 0.6823, 0.8036], ["Ti", 0.407, 0.8378, 0.5936], ["O", 0.4165, 0.438, 0.8137], ["O", 0.8069, 0.2601, 0.7993], ["Ti", 0.227, 0.9969, 0.6055], ["O", 0.0839, 0.8763, 0.3246], ["Sc", 0.0566, 0.9873, 0.5065], ["O", 0.0464, 0.9539, 0.5909], ["O", 0.3605, 0.4149, 0.47], ["Ti", 0.6303, 0.2233, 0.7652], ["O", 0.199, 0.9879, 0.4354], ["O", 0.7085, 0.8171, 0.6996], ["Sc", 0.5329, 0.914, 0.3911], ["Ti", 0.1375, 0.7034, 0.8587], ["Sc", 0.7319, 0.023, 0.6814], ["O", 0.4327, 0.033, 0.5853], ["O", 0.4695, 0.4822, 0.7011], ["O", 0.4755, 0.0761, 0.7933], ["O", 0.5513, 0.8761, 0.5485], ["O", 0.3461, 0.2667, 0.3783], ["O", 0.8004, 0.9436, 0.6171], ["Ti", 0.9249, 0.1245, 0.4355], ["Sc", 0.8892, 0.4709, 0.8139], ["O", 0.9579, 0.5202, 0.5083], ["O", 0.6817, 0.4005, 0.8011], ["Ti", 0.9094, 0.5257, 0.6632], ["O", 0.1426, 0.4713, 0.7928], ["O", 0.7364, 0.4111, 0.6364], ["H", 0.1498, 0.485, 0.2623], ["H", 0.5466, 0.7544, 0.3177], ["H", 0.3702, 0.9341, 0.2187], ["H", 0.1062, 0.3391, 0.2835], ["H", 0.6886, 0.0283, 0.9196], ["H", 0.1067, 0.2578, 0.8355], ["H", 0.1905, 0.9373, 0.8898], ["H", 0.5902, 0.8144, 0.8666]]}, "structure_after_r2scan": {"lattice_angstrom": [[10.97, 0.0, 0.0], [-5.485, 9.5, 0.0], [0.0, 0.0, 24.841]], "sites_fractional": [["W", 0.0599, 0.5897, 0.0584], ["S", 0.7277, 0.2572, 0.9956], ["S", 0.7269, 0.2576, 0.1219], ["W", 0.2266, 0.9232, 0.0585], ["S", 0.8935, 0.5911, 0.9955], ["S", 0.8937, 0.5901, 0.1218], ["W", 0.0606, 0.0906, 0.0596], ["S", 0.7274, 0.7579, 0.9956], ["S", 0.7267, 0.757, 0.1221], ["W", 0.2267, 0.4236, 0.059], ["S", 0.895, 0.0906, 0.9963], ["S", 0.8936, 0.0905, 0.1226], ["W", 0.393, 0.7564, 0.0589], ["S", 0.0601, 0.4226, 0.9957], ["S", 0.0605, 0.4242, 0.1222], ["W", 0.3938, 0.2578, 0.0585], ["S", 0.0597, 0.9245, 0.9962], ["S", 0.0608, 0.9233, 0.1224], ["W", 0.5605, 0.5908, 0.0586], ["S", 0.2262, 0.2567, 0.9958], ["S", 0.2279, 0.2578, 0.1223], ["W", 0.7273, 0.924, 0.0591], ["S", 0.3931, 0.5901, 0.9955], ["S", 0.3937, 0.5904, 0.122], ["W", 0.5605, 0.0907, 0.0588], ["S", 0.227, 0.7562, 0.9954], ["S", 0.226, 0.756, 0.1217], ["W", 0.727, 0.424, 0.0586], ["S", 0.3935, 0.0904, 0.9955], ["S", 0.3937, 0.0911, 0.1213], ["W", 0.8936, 0.7573, 0.059], ["S", 0.5604, 0.4242, 0.9953], ["S", 0.5606, 0.4242, 0.1217], ["W", 0.894, 0.2571, 0.0592], ["S", 0.5597, 0.923, 0.9963], ["S", 0.5598, 0.9237, 0.1221], ["O", 0.4799, 0.7148, 0.7476], ["O", 0.7753, 0.4526, 0.4225], ["O", 0.286, 0.7412, 0.5353], ["O", 0.3751, 0.6601, 0.6234], ["O", 0.4055, 0.991, 0.35], ["Sc", 0.5817, 0.4835, 0.4432], ["Ti", 0.7863, 0.8174, 0.4395], ["O", 0.3226, 0.3844, 0.6195], ["O", 0.3037, 0.1505, 0.5429], ["O", 0.2889, 0.5038, 0.384], ["O", 0.6331, 0.1513, 0.4007], ["O", 0.5545, 0.3343, 0.5837], ["O", 0.0792, 0.5611, 0.6171], ["Sc", 0.548, 0.6942, 0.6716], ["O", 0.1294, 0.3833, 0.5611], ["Ti", 0.2099, 0.4896, 0.6234], ["O", 0.9491, 0.1646, 0.7257], ["Sc", 0.2826, 0.3363, 0.5375], ["Ti", 0.5012, 0.1923, 0.5314], ["Sc", 0.8375, 0.1031, 0.8227], ["O", 0.7271, 0.6588, 0.7764], ["O", 0.3908, 0.7802, 0.4236], ["O", 0.8083, 0.1828, 0.612], ["O", 0.103, 0.3837, 0.2697], ["O", 0.7606, 0.9748, 0.422], ["Ti", 0.7143, 0.5362, 0.5813], ["O", 0.0621, 0.2276, 0.8135], ["O", 0.8958, 0.2746, 0.4576], ["Ti", 0.0881, 0.6989, 0.5587], ["O", 0.5384, 0.9047, 0.6631], ["O", 0.9218, 0.6776, 0.5891], ["Sc", 0.4274, 0.1416, 0.4041], ["O", 0.5859, 0.8758, 0.3176], ["Sc", 0.462, 0.8928, 0.7633], ["O", 0.1878, 0.8915, 0.892], ["O", 0.8912, 0.9526, 0.799], ["Sc", 0.0953, 0.8379, 0.7448], ["O", 0.4375, 0.023, 0.4801], ["Sc", 0.8964, 0.8276, 0.6418], ["O", 0.0476, 0.5661, 0.8848], ["O", 0.7839, 0.8221, 0.513], ["Sc", 0.3541, 0.1103, 0.7529], ["O", 0.9843, 0.9737, 0.4355], ["O", 0.0739, 0.2297, 0.3837], ["O", 0.5401, 0.2802, 0.465], ["O", 0.2334, 0.8439, 0.6172], ["O", 0.5304, 0.3014, 0.734], ["O", 0.6891, 0.5452, 0.5125], ["O", 0.1391, 0.8518, 0.5124], ["Ti", 0.235, 0.6352, 0.3812], ["O", 0.0457, 0.5156, 0.3944], ["O", 0.9586, 0.4722, 0.7307], ["Ti", 0.7142, 0.8179, 0.7782], ["O", 0.7277, 0.0334, 0.8865], ["Ti", 0.3784, 0.3282, 0.6796], ["O", 0.6385, 0.671, 0.4122], ["Ti", 0.729, 0.2791, 0.4506], ["O", 0.0338, 0.9643, 0.7013], ["Sc", 0.6549, 0.2242, 0.6268], ["O", 0.9098, 0.1022, 0.5203], ["O", 0.1678, 0.0195, 0.792], ["O", 0.6803, 0.9858, 0.7684], ["Ti", 0.049, 0.3645, 0.7513], ["Ti", 0.5858, 0.4785, 0.7749], ["Ti", 0.0633, 0.0876, 0.7547], ["O", 0.1575, 0.7641, 0.418], ["O", 0.3456, 0.7714, 0.8296], ["O", 0.9111, 0.7295, 0.4184], ["Ti", 0.7564, 0.9473, 0.5511], ["Sc", 0.916, 0.2815, 0.5445], ["Ti", 0.2659, 0.3422, 0.4134], ["O", 0.5942, 0.7589, 0.8438], ["O", 0.2991, 0.9115, 0.7328], ["O", 0.6772, 0.6546, 0.6186], ["Sc", 0.3875, 0.6082, 0.8137], ["O", 0.3134, 0.9338, 0.2342], ["Ti", 0.2727, 0.8806, 0.303], ["Ti", 0.3042, 0.8431, 0.4756], ["O", 0.9486, 0.7016, 0.6924], ["Ti", 0.9626, 0.5884, 0.4355], ["Ti", 0.0869, 0.8886, 0.3977], ["O", 0.2439, 0.7025, 0.3142], ["O", 0.1557, 0.4224, 0.6892], ["O", 0.2485, 0.2437, 0.7322], ["O", 0.6839, 0.1838, 0.7024], ["O", 0.3439, 0.1391, 0.6644], ["O", 0.1467, 0.2219, 0.4768], ["O", 0.7039, 0.2459, 0.5281], ["O", 0.0543, 0.7039, 0.8038], ["Ti", 0.4293, 0.8566, 0.6021], ["O", 0.4517, 0.4625, 0.8173], ["O", 0.8485, 0.2865, 0.8005], ["Ti", 0.2598, 0.0208, 0.6077], ["O", 0.1205, 0.8969, 0.327], ["Sc", 0.1032, 0.02, 0.5075], ["O", 0.078, 0.9765, 0.5917], ["O", 0.3917, 0.4407, 0.4751], ["Ti", 0.6649, 0.2475, 0.7684], ["O", 0.2313, 0.0372, 0.4324], ["O", 0.7401, 0.8369, 0.7021], ["Sc", 0.569, 0.9395, 0.3844], ["Ti", 0.175, 0.7362, 0.8604], ["Sc", 0.7642, 0.043, 0.683], ["O", 0.4645, 0.057, 0.5891], ["O", 0.5052, 0.5037, 0.7053], ["O", 0.511, 0.0979, 0.7952], ["O", 0.5691, 0.8954, 0.5536], ["O", 0.4024, 0.3133, 0.3862], ["O", 0.819, 0.9524, 0.6167], ["Ti", 0.9557, 0.1415, 0.4369], ["Sc", 0.9225, 0.4972, 0.82], ["O", 0.9956, 0.559, 0.5064], ["O", 0.7128, 0.4197, 0.8065], ["Ti", 0.9443, 0.5476, 0.6669], ["O", 0.1722, 0.4904, 0.7967], ["O", 0.7757, 0.4348, 0.6363], ["H", 0.1479, 0.4831, 0.2774], ["H", 0.5983, 0.8244, 0.2889], ["H", 0.3697, 0.0188, 0.2139], ["H", 0.0877, 0.3399, 0.3047], ["H", 0.6699, 0.048, 0.9116], ["H", 0.1383, 0.2825, 0.8379], ["H", 0.1753, 0.9573, 0.8698], ["H", 0.6184, 0.839, 0.8677]]}, "definitions": "The barrier for holes is the channel's valence edge less the insulator's, and that for electrons is the insulator's conduction edge less the channel's. By our own rule, the glass's valence edge passes over one filled level for every 20 anions, which in oxides usually puts it 0.2 to 0.7 eV under the highest, and with nitrogen can put it further. Its conduction edge passes over up to as many empty levels that are spread over fewer than ten atoms.", "run_times": ["r²SCAN and HSE06 on the channel in our DFT code, 2 runs (3 to 12 atoms): 22 to 28 s each on 16 vCPUs (AMD EPYC, Intel Xeon).", "melt, quench and vibrations of the glass with PET-MAD, 6 runs (112 atoms): 1,436 to 2,249 s each on 4 vCPUs (AMD EPYC, Intel Xeon).", "r²SCAN relaxation of the glass in our DFT code, 6 runs (112 atoms): 162 to 376 s each on 16 vCPUs (AMD EPYC, Intel Xeon).", "levels of the glass in our DFT code, once with HSE06 and twice with dielectric-dependent PBE0, 6 runs (112 atoms): 349 to 673 s each on 16 vCPUs (AMD EPYC, Intel Xeon).", "melt and quench of the film with PET-MAD, 16 runs (124 atoms): 1,989 to 2,573 s each on 4 vCPUs (AMD EPYC).", "relaxation of the sheet on the film with PET-MAD and D3, 16 runs (160 atoms): 402 to 742 s each on 4 vCPUs (AMD EPYC).", "r²SCAN+rVV10 relaxation of the stack in our DFT code, 16 runs (160 atoms): 51 to 169 s each on 16 vCPUs (AMD EPYC, Intel Xeon)."]}